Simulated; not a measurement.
{"formula": "C12H10Cu2N4O8", "space_group": "P2_1/c", "property": "band gap and magnetic moments under pressure", "method": {"name": "r²SCAN+rVV10, from cells of slightly less and more volume with the shape and atoms relaxed, at 0 K", "program": "dft", "known_error": "In our tests of r²SCAN on nine mostly stiff crystals without moments, the gap's dE/d ln V was on average 1.0 eV from the measured one and its dE/dP 7 meV per GPa, though a soft crystal's error per GPa can be many times that, and those tests say nothing of a magnet's slopes."}, "notes": ["Its molecules, chains or layers are only weakly bound to one another, so the modulus, and any slope per GPa, is rough.", "The remaining notes are on the crystal's structure and ground state.", "r²SCAN binds monovalent Cu in oxides too weakly against divalent Cu and the metal, by about 0.1 eV for each Cu atom in our test against measurement. So it makes Cu₂O unstable against CuO and Cu, though the real one is stable.", "Without a U, the gap in r²SCAN+rVV10 of a compound with moments on an open d shell can be several times too narrow.", "r²SCAN+rVV10 can choose the wrong magnetic order, or give one to a crystal that really has none."], "structure": {"cell": {"a": 8.704, "b": 7.976, "c": 11.022, "beta": 115.2}, "sites": [["Cu", "4e", 0.0554, 0.1906, 0.2184], ["C", "4e", 0.091, 0.5105, 0.5227], ["C", "4e", 0.1212, 0.5744, 0.1538], ["C", "4e", 0.3078, 0.636, 0.4941], ["C", "4e", 0.3214, 0.1227, 0.4673], ["C", "4e", 0.3582, 0.0465, 0.178], ["C", "4e", 0.4215, 0.5612, 0.6111], ["O", "4e", 0.0372, 0.0519, 0.6536], ["O", "4e", 0.1049, 0.7174, 0.1976], ["O", "4e", 0.2498, 0.2418, 0.3834], ["O", "4e", 0.4353, 0.1433, 0.5808], ["N", "4e", 0.1405, 0.6094, 0.4496], ["N", "4e", 0.1915, 0.0704, 0.1338], ["H", "4e", 0.2178, 0.5656, 0.1141], ["H", "4e", 0.274, -0.0048, 0.4313], ["H", "4e", 0.3495, 0.7162, 0.4343], ["H", "4e", 0.4401, 0.1117, 0.2683], ["H", "4e", 0.4439, 0.0855, 0.8524]], "relaxed_in": "r²SCAN+rVV10", "starting_structure": "a measured one from the Crystallography Open Database"}, "values": {"gap_slope_with_pressure_meV_per_GPa": 79.0, "gap_slope_with_log_volume_eV": -1.3, "least_direct_gap_slope_with_log_volume_eV": -1.36, "log_moment_slope_with_log_volume": -0.02, "hydrostatic_bulk_modulus_GPa": 16.5}, "ground_state": {"method": "r²SCAN+rVV10", "program": "dft", "energy_above_hull_meV_per_atom": 236, "band_gap_eV": 1.76, "magnetic_order": "antiferromagnetic"}, "notes_on_the_results": {"notes": ["With 2% less and more volume (steps of 0.02 in ln V), and the shape and atoms relaxed, in the same magnetic order, the pressure changes by +0.36 and −0.30 GPa, which is a bulk modulus of 16.5 GPa. Each 1% of volume changes a by 0.53%, b by 0.31% and c by 0.07%, and the angles too.", "The r²SCAN+rVV10 gap changes by +26 meV when squeezed and by −26 meV when stretched, so dE/d ln V is −1.30 eV and dE/dP is 79.0 meV per GPa.", "The least direct gap changes by +28 meV when squeezed and by −26 meV when stretched, so its dE/d ln V is −1.36 eV and its dE/dP is 82.5 meV per GPa.", "The integral of the spin density's size, which is 0.06 μB per atom, changes by +0.03% when squeezed and by −0.04% when stretched, so d ln m/d ln V is −0.02.", "The remaining notes are on the crystal's structure and ground state.", "Its volume ends 7% smaller than in the measured structure from which it began. The calculation leaves out thermal and zero-point expansion."]}, "run_times": {"this_property": ["r²SCAN+rVV10 relaxation in a fixed cell, 9 runs (72 atoms, 60 k-points, spin-polarised): from 2.5 min (6 steps) to 15 min (9 steps) on 16 vCPUs, summing to 45 min.", "r²SCAN+rVV10 single point with band energies, 3 runs (72 atoms, 60 k-points, bands at 43 k-points, spin-polarised): 3.4 to 3.6 min each on 16 vCPUs (Intel Xeon), summing to 11 min.", "Together these used 15 vCPU-hours."]}}